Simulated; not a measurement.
{"property": "hyperfine couplings of a paramagnetic defect, as ESR and ENDOR would see them", "host": "wurtzite AlN", "formula": "AlN", "defect": "Li on a site of Al", "symbol": "Li_Al", "charge": -1, "spin_S": "1/2", "method": "Every coupling is calculated by DFT, and not measured, in the plane-wave PAW program VASP 6.6.1 (a patched build), with the tensors as in Szász, Hornos, Marsman and Gali (Phys. Rev. B 88, 075202). Each is under its method's name: the screened hybrid HSE06; DD-PBE0, an unscreened hybrid with a share of 1/ε∞ = 0.236 of exact exchange (with ε∞ from r²SCAN in our DFT code); the meta-GGA r²SCAN; or the GGA PBEsol. With less exact exchange a trapped carrier tends to spread further. The cell has 160 sites, on r²SCAN's lattice from our DFT code, with the Γ point alone, a cutoff of 435 eV and the PAW files Al_GW, Li_sv_GW and N. The starting structure and the spin came from an earlier search over sites, shapes and spins, in r²SCAN and HSE06 in our DFT code. HSE06 relaxed it at that spin, aiming at forces under 0.05 eV/Å. Each method was then made self-consistent at that one structure and spin, from HSE06's orbitals. To show the one k-point's error, which is probably smaller in the hybrids, PBEsol was also run on a 2×2×2 Monkhorst–Pack mesh. The contact term includes VASP's perturbative term for the core's polarisation at N, which VASP finds with a GGA's potential in every method. It leaves out the frozen core's polarisation at Al. The calculation is scalar-relativistic, with no spin–orbit coupling, and so has no g shift and no orbital term. It has no vibrations either. Nuclear spins, moments and abundances are from EasySpin's table, after Stone (IAEA INDC(NDS)-0658 and 0650).", "lab_check": "For nuclei other than transition-metal guests' own, the method passed its check against 73 measured couplings of 45 centres: HSE06's median error in a coupling's size was 7%, with 65 within 30%. DD-PBE0's was 7%, r²SCAN's 10% and PBEsol's 19%. HSE06's median error in 16 measured quadrupole couplings' sizes was 8%, and 58 of 71 centres had the point group of their source's model. Signs weren't checked, and many of the measured values were read from abstracts or from others' tables. Another 8 measured centres have no finished calculation.", "known_error": "In tests in HSE06 on a few centres, the largest coupling of the atom with the most spin changed by up to 7% in a cell twice as large (5 centres, in SiC, AlN, Si₃N₄ and HfO₂), by up to 3% with a higher cutoff and finer grids (9 centres), and by under 1% when relaxed further (10). In the first two of those tests, weaker couplings changed by up to 11% and 6%. All of those were at the Γ point. For five more centres in smaller cells of InGaZnO₄, In₂O₃ and ZnO, three of them at a mean-value point, the higher cutoff and finer grids changed none by over 4%. In narrower gaps the spin reaches further, and the errors are larger: for Se⁺ in Si, in PBEsol, 512 sites on a mesh changed the nearest Si's coupling by about 20%, and a weaker one by over a factor of two. Each PAW file was tested on a few small radicals or free ions, against all-electron X2C in PySCF in the same functional, with the coupling's operator by our own code. Each isotope below has VASP's error in a for the worst test with s-like spin, and for the worst with pure p or d spin, whose a comes from polarisation alone, where there was such a test. Those errors are percentages of the all-electron HSE06 value, and a positive one lies on the side away from zero. With p or d spin, much of r²SCAN's and PBEsol's difference from HSE06 in a is this error in the core's treatment, so b and the atoms' spins compare the functionals more fairly. The field gradients weren't tested in that way. Quadrupole couplings of B, Zn, Ga, Ge and In may be somewhat off. Searching 61 defects again, with three times the random moves, found a lower state at 7 of their 183 stable charges (4%).", "definitions": "Couplings are for H = S·A·I, with the state's whole spin S, and include the sign of the isotope's magnetic moment. The isotropic part a is the contact term. The axial part b is half of the dipolar principal value of largest size, so an axial tensor has a + 2b along its axis and a − b across it. At g = 2, 28.0 MHz splits a line by 1 mT. Vzz is the electric field gradient's principal value of largest size, and η is |Vxx − Vyy|/|Vzz|. In the methods other than HSE06, b and Vzz are from the principal values whose axes lie nearest to HSE06's. An atom's spin is the net spin, in electrons, of all the space that is nearer to it than to any other atom, so a vacancy's is shared among its neighbours. The parts by angular momentum are those within its PAW sphere, which misses much of a diffuse orbital and can take in some of a neighbour's. Places are in Å from the defect's middle. They and the axes are in the Cartesian frame of the primitive cell below. A small v is a vacancy.", "notes": ["The quadrupole coupling of Al may be somewhat too small, through its PAW file.", "The quadrupole coupling of Li may be somewhat too large. "], "structure_in_HSE06": {"in_words": "One Li lies on a 4-fold site of Al, with 4 N at 1.95 to 2.37 Å.", "atoms_as_element_x_y_z_spin": ["Li 0.00 0.00 0.00 0.02", "N -1.65 -0.96 -0.36 0.03", "N 0.00 1.92 -0.36 0.03", "N 1.66 -0.96 -0.36 0.03", "N 0.00 0.00 2.37 0.74"]}, "spin_on_all_atoms_by_element": {"HSE06": {"Al": 0.0, "Li": 0.02, "N": 0.98}, "DD-PBE0": {"Al": 0.0, "Li": 0.02, "N": 0.98}, "r²SCAN": {"Al": 0.0, "Li": 0.02, "N": 0.99}, "PBEsol": {"Al": 0.02, "Li": 0.02, "N": 0.96}, "PBEsol on the mesh": {"Al": 0.02, "Li": 0.02, "N": 0.96}}, "isotopes": {"⁷Li": {"I": "3/2", "γ/2π_MHz/T": 16.548, "Q_barn": -0.04, "natural_abundance_percent": 92.41, "tests_on_radicals": {"with s-like spin": {"all_electron_a_in_HSE06_MHz": 385, "VASP's_error_percent": {"HSE06": -5, "r²SCAN": -7, "PBEsol": -4}}}}, "¹⁴N": {"I": "1", "γ/2π_MHz/T": 3.078, "Q_barn": 0.02044, "natural_abundance_percent": 99.632, "tests_on_radicals": {"with s-like spin": {"all_electron_a_in_HSE06_MHz": 127, "VASP's_error_percent": {"HSE06": 2, "r²SCAN": 13, "PBEsol": 5}}, "with pure p spin": {"all_electron_a_in_HSE06_MHz": 26.2, "VASP's_error_percent": {"HSE06": 6, "r²SCAN": 67, "PBEsol": 22}}, "VASP's_error_in_b_in_HSE06_percent": 3}}, "²⁷Al": {"I": "5/2", "γ/2π_MHz/T": 11.103, "Q_barn": 0.1466, "natural_abundance_percent": 100.0, "tests_on_radicals": {"with s-like spin": {"all_electron_a_in_HSE06_MHz": 640, "VASP's_error_percent": {"HSE06": -1, "r²SCAN": -5, "PBEsol": 0}}, "with pure p spin": {"all_electron_a_in_HSE06_MHz": -118, "VASP's_error_percent": {"HSE06": 4, "r²SCAN": 11, "PBEsol": -4}}, "VASP's_error_in_b_in_HSE06_percent": 0}}}, "about_the_shells": "No symmetry was imposed on the runs. The approximate point group has those of the crystal's operations that keep the nearby atoms within 0.07 Å (0.2 Å in a flexible network, if its bonds match), and the main spins and their couplings within 15%, in HSE06 or on a mesh if one was run. Spins and tensors are averaged over it, since the supercell and its k-point often have less symmetry than the defect. Where they split like nuclei by more than that, the group found is too low. A shell is the nuclei of one element that lie about as far from the defect's middle and whose principal values match within about 5% of the largest, by symmetry or by chance. Its values are their mean, and its place, neighbours and axis are those of one of them. Only the defect's own atoms, those with the most spin and the most strongly coupled are given, and none that lies nearly as close to the defect's image in the next cell. The values are for one frozen structure, whose spin can be gathered on fewer atoms than ESR finds. A real centre that hops or tunnels between like distortions shows their average, and one on another of the host's sites may differ.", "approximate_point_group": "C3v", "shells": [{"nucleus": "⁷Li", "count": 1, "role": "the defect's own", "place_Å": "0.00 0.00 0.00", "from_the_nearest_atom_with_the_most_spin_Å": 2.37, "neighbours": "4 N at 1.95 to 2.37 Å", "spin_on_each_atom": {"HSE06": 0.018, "DD-PBE0": 0.018, "r²SCAN": 0.016, "PBEsol": 0.019, "PBEsol on the mesh": 0.02}, "spin_in_its_sphere_in_HSE06": {"s": -0.001, "p": 0.001}, "isotropic_a_MHz": {"HSE06": -7.27, "DD-PBE0": -7.21, "PBEsol": 2.3, "PBEsol on the mesh": 2.72}, "axial_b_MHz": {"HSE06": 2.54, "DD-PBE0": 2.52, "r²SCAN": 2.18, "PBEsol": 1.61, "PBEsol on the mesh": 1.62}, "principal_values_in_HSE06_MHz": [-9.8, -9.8, -2.19], "axis_of_b_in_HSE06": "0.00 0.00 1.00", "quadrupole_coupling_eQVzz/h_MHz": {"HSE06": -0.41, "DD-PBE0": -0.41, "r²SCAN": -0.4, "PBEsol": -0.35, "PBEsol on the mesh": -0.35}, "η_in_HSE06": 0.0}, {"nucleus": "¹⁴N", "count": 1, "role": "the one with the most spin in HSE06", "place_Å": "0.00 0.00 2.37", "neighbours": "3 Al at 1.89 Å and 1 Li at 2.37 Å", "spin_on_each_atom": {"HSE06": 0.742, "DD-PBE0": 0.738, "r²SCAN": 0.675, "PBEsol": 0.542, "PBEsol on the mesh": 0.547}, "spin_in_its_sphere_in_HSE06": {"s": 0.017, "p": 0.486}, "isotropic_a_MHz": {"HSE06": 22.5, "DD-PBE0": 22.0, "r²SCAN": 41.3, "PBEsol": 14.4, "PBEsol on the mesh": 14.8}, "core's_part_of_a_in_HSE06_MHz": -34.3, "axial_b_MHz": {"HSE06": 34.7, "DD-PBE0": 34.6, "r²SCAN": 32.3, "PBEsol": 25.2, "PBEsol on the mesh": 25.4}, "principal_values_in_HSE06_MHz": [92.0, -12.2, -12.2], "axis_of_b_in_HSE06": "0.00 0.00 1.00", "quadrupole_coupling_eQVzz/h_MHz": {"HSE06": 5.35, "DD-PBE0": 5.34, "r²SCAN": 4.83, "PBEsol": 3.76, "PBEsol on the mesh": 3.77}, "η_in_HSE06": 0.0}, {"nucleus": "²⁷Al", "count": 3, "place_Å": "1.61 -0.93 2.71", "from_the_nearest_atom_with_the_most_spin_Å": 1.89, "neighbours": "4 N at 1.87 to 1.91 Å", "spin_on_each_atom": {"HSE06": -0.003, "DD-PBE0": -0.003, "r²SCAN": -0.004, "PBEsol": -0.001, "PBEsol on the mesh": -0.001}, "spin_in_its_sphere_in_HSE06": {"s": -0.003, "p": -0.005, "d": 0.003}, "isotropic_a_MHz": {"HSE06": -26.8, "DD-PBE0": -26.6, "r²SCAN": -25.5, "PBEsol": -19.1, "PBEsol on the mesh": -19.3}, "axial_b_MHz": {"HSE06": 1.01, "DD-PBE0": 1.01, "r²SCAN": 0.74, "PBEsol": 0.73, "PBEsol on the mesh": 0.77}, "principal_values_in_HSE06_MHz": [-28.2, -27.4, -24.8], "axis_of_b_in_HSE06": "0.87 -0.50 0.00", "quadrupole_coupling_eQVzz/h_MHz": {"HSE06": 5.51, "DD-PBE0": 5.51, "r²SCAN": 5.3, "PBEsol": 5.29, "PBEsol on the mesh": 5.26}, "η_in_HSE06": 0.36}, {"nucleus": "¹⁴N", "count": 3, "place_Å": "1.56 -0.90 4.62", "from_the_nearest_atom_with_the_most_spin_Å": 2.88, "neighbours": "4 Al at 1.89 to 1.91 Å", "spin_on_each_atom": {"HSE06": 0.041, "DD-PBE0": 0.041, "r²SCAN": 0.044, "PBEsol": 0.046, "PBEsol on the mesh": 0.045}, "spin_in_its_sphere_in_HSE06": {"s": 0.002, "p": 0.03}, "isotropic_a_MHz": {"HSE06": 3.63, "DD-PBE0": 3.57, "r²SCAN": 4.36, "PBEsol": 2.51, "PBEsol on the mesh": 2.42}, "core's_part_of_a_in_HSE06_MHz": -2.2, "axial_b_MHz": {"HSE06": 2.38, "DD-PBE0": 2.39, "r²SCAN": 2.52, "PBEsol": 2.45, "PBEsol on the mesh": 2.4}, "principal_values_in_HSE06_MHz": [8.4, 1.26, 1.22], "axis_of_b_in_HSE06": "0.51 -0.29 0.81", "quadrupole_coupling_eQVzz/h_MHz": {"HSE06": 0.19, "DD-PBE0": 0.19, "r²SCAN": 0.18, "PBEsol": 0.2, "PBEsol on the mesh": 0.16}, "η_in_HSE06": 0.4}, {"nucleus": "¹⁴N", "count": 3, "place_Å": "-1.65 -0.96 -0.36", "from_the_nearest_atom_with_the_most_spin_Å": 3.34, "neighbours": "3 Al at 1.82 to 1.85 Å and 1 Li at 1.95 Å", "spin_on_each_atom": {"HSE06": 0.033, "DD-PBE0": 0.034, "r²SCAN": 0.047, "PBEsol": 0.064, "PBEsol on the mesh": 0.066}, "spin_in_its_sphere_in_HSE06": {"s": 0.001, "p": 0.024}, "isotropic_a_MHz": {"HSE06": 2.71, "DD-PBE0": 2.67, "r²SCAN": 4.04, "PBEsol": 2.58, "PBEsol on the mesh": 2.54}, "core's_part_of_a_in_HSE06_MHz": -1.68, "axial_b_MHz": {"HSE06": 1.83, "DD-PBE0": 1.85, "r²SCAN": 2.49, "PBEsol": 3.13, "PBEsol on the mesh": 3.17}, "principal_values_in_HSE06_MHz": [6.36, 0.88, 0.88], "axis_of_b_in_HSE06": "0.58 0.34 0.74", "quadrupole_coupling_eQVzz/h_MHz": {"HSE06": -0.59, "DD-PBE0": -0.59, "r²SCAN": -0.53, "PBEsol": -0.46, "PBEsol on the mesh": -0.43}, "η_in_HSE06": 0.92}, {"nucleus": "²⁷Al", "count": 1, "place_Å": "0.00 0.00 5.19", "from_the_nearest_atom_with_the_most_spin_Å": 2.83, "neighbours": "4 N at 1.89 to 1.91 Å", "spin_on_each_atom": {"HSE06": -0.003, "DD-PBE0": -0.003, "r²SCAN": -0.003, "PBEsol": -0.001, "PBEsol on the mesh": -0.001}, "spin_in_its_sphere_in_HSE06": {"s": 0.001, "p": -0.002, "d": -0.001}, "isotropic_a_MHz": {"HSE06": 5.4, "DD-PBE0": 5.53, "r²SCAN": 5.34, "PBEsol": 5.73, "PBEsol on the mesh": 6.66}, "axial_b_MHz": {"HSE06": 0.38, "DD-PBE0": 0.38, "r²SCAN": 0.35, "PBEsol": 0.43, "PBEsol on the mesh": 0.44}, "principal_values_in_HSE06_MHz": [6.16, 5.02, 5.02], "axis_of_b_in_HSE06": "0.00 0.00 1.00", "quadrupole_coupling_eQVzz/h_MHz": {"HSE06": 2.08, "DD-PBE0": 2.09, "r²SCAN": 2.17, "PBEsol": 2.28, "PBEsol on the mesh": 2.25}, "η_in_HSE06": 0.0}, {"nucleus": "²⁷Al", "count": 3, "place_Å": "-1.55 -0.90 -2.21", "from_the_nearest_atom_with_the_most_spin_Å": 4.92, "neighbours": "4 N at 1.85 to 1.91 Å", "spin_on_each_atom": {"HSE06": 0.002, "DD-PBE0": 0.002, "r²SCAN": 0.003, "PBEsol": 0.004, "PBEsol on the mesh": 0.003}, "spin_in_its_sphere_in_HSE06": {"p": 0.001, "d": 0.001}, "isotropic_a_MHz": {"HSE06": 1.14, "DD-PBE0": 1.22, "r²SCAN": 1.37, "PBEsol": 1.27, "PBEsol on the mesh": 1.56}, "axial_b_MHz": {"HSE06": 0.61, "DD-PBE0": 0.62, "r²SCAN": 0.78, "PBEsol": 1.01, "PBEsol on the mesh": 0.97}, "principal_values_in_HSE06_MHz": [2.36, 0.59, 0.47], "axis_of_b_in_HSE06": "-0.10 -0.06 0.99", "quadrupole_coupling_eQVzz/h_MHz": {"HSE06": -4.14, "DD-PBE0": -4.13, "r²SCAN": -3.86, "PBEsol": -3.74, "PBEsol on the mesh": -3.77}, "η_in_HSE06": 0.27}, {"nucleus": "²⁷Al", "count": 6, "place_Å": "1.54 2.69 0.22", "from_the_nearest_atom_with_the_most_spin_Å": 3.77, "neighbours": "4 N at 1.82 to 1.92 Å", "spin_on_each_atom": {"HSE06": -0.001, "DD-PBE0": -0.001, "r²SCAN": -0.001, "PBEsol": 0.0, "PBEsol on the mesh": 0.0}, "isotropic_a_MHz": {"HSE06": -1.39, "DD-PBE0": -1.42, "r²SCAN": -2.24, "PBEsol": -2.73, "PBEsol on the mesh": -2.78}, "axial_b_MHz": {"HSE06": 0.33, "DD-PBE0": 0.33, "r²SCAN": 0.3, "PBEsol": 0.25, "PBEsol on the mesh": 0.25}, "principal_values_in_HSE06_MHz": [-1.77, -1.67, -0.74], "axis_of_b_in_HSE06": "0.46 0.73 -0.50", "quadrupole_coupling_eQVzz/h_MHz": {"HSE06": -6.95, "DD-PBE0": -6.95, "r²SCAN": -6.66, "PBEsol": -6.55, "PBEsol on the mesh": -6.52}, "η_in_HSE06": 0.38}], "agreement_between_methods": {"about": "Each is against HSE06. The overlap is 1 − Σ|s − s′|/Σ(|s| + |s′|) over all atoms, and is 1 where their spins are the same. The counts and the mean are over the shells above that have a principal value of 5 MHz or more in HSE06, and the mean is of the changes' sizes, in the principal value whose axis lies nearest to that of HSE06's largest. DD-PBE0 has nearly HSE06's share of exact exchange in this host, so their agreement is little test.", "DD-PBE0": {"overlap_of_the_atoms'_spins": 1.0, "shells_with_the_same_sign_of_a": "6 of 6", "same_strongest_shell": true, "mean_change_in_the_largest_principal_value_percent": 1}, "r²SCAN": {"overlap_of_the_atoms'_spins": 0.93, "shells_with_the_same_sign_of_a": "5 of 5", "same_strongest_shell": true, "mean_change_in_the_largest_principal_value_percent": 15}, "PBEsol": {"overlap_of_the_atoms'_spins": 0.81, "shells_with_the_same_sign_of_a": "5 of 6", "same_strongest_shell": true, "mean_change_in_the_largest_principal_value_percent": 37}}, "host_crystal": {"space_group": "P6_3mc", "primitive_cell_Å": ["3.1071 0.0000 0.0000", "-1.5536 2.6908 0.0000", "0.0000 0.0000 4.9789"], "supercell_matrix": [[-4, 0, 0], [1, -2, 2], [2, 5, 0]], "nearest_image_Å": 12.4}, "run_times": ["a rough start in PBEsol or PBEsol+U, an HSE06 relaxation, and the couplings in HSE06 and then in the three other methods, and in PBEsol on a mesh, in VASP (160 atoms): 3,005 s on 16 vCPUs (AMD EPYC)."]}